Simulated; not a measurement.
{"formula": "Se", "space_group": "P3_121", "property": "point defect", "of": {"defect": "interstitial Cu"}, "method": {"name": "HSE06 supercell at one k-point, with the atoms held where r²SCAN+rVV10 left them after a search in PBEsol, and corrected for its size", "program": "VASP 6.6.1, with our DFT code for the band gap and the permittivities, and pydefect 0.10.1 for the correction", "known_error": "This sort of defect wasn't checked systematically, but donors' levels deeper than 0.1 eV were 0.3 eV from measured ones on average, and anion vacancies' 0.5 eV."}, "notes": ["Charges from +3 to −3 were calculated, in a supercell of 54 atoms whose images lie 12.5 Å apart. There, at one mean-value k-point, away from Γ, VASP relaxed nine defect structures with PBEsol, and then, with r²SCAN+rVV10, the best at each charge that the defect held. A relaxation stops, often at its first step in the second functional, once it is predicted to gain under 4 meV more in the first or 8 meV in the second, and that gain is counted. One that runs out of steps may have up to 50 meV left. The size correction (after Kumagai and Oba) uses a static permittivity of 9.9 to 15.6 by axis.", "Where Cu has a partly filled d or f shell, its levels are less sure, since its structures and spins are r²SCAN's, and a hybrid too can misplace such a shell.", "Each charge's spin was chosen in PBEsol, at a k-point that splits degenerate levels, so a higher one may be the true one. Only the nearest neighbours are listed, so longer bonds may be left out."], "caution": "Some of these results are doubtful; see the notes after them.", "values": {"host_band_gap_eV": 1.57, "stable_charges": [1, 0, -1], "transition_levels": [{"charges": "+1/0", "above_valence_band_eV": 1.06, "below_conduction_band_eV": 0.51}, {"charges": "0/-1", "above_valence_band_eV": 1.29, "below_conduction_band_eV": 0.28}]}, "structure": {"cell": {"a": 4.299, "c": 5.036}, "sites": [["Se", "3a", 0.2282, 0, "1/3"]], "relaxed_in": "r²SCAN+rVV10", "starting_structure": "a measured one from the Crystallography Open Database"}, "ground_state": {"method": "r²SCAN+rVV10", "program": "our DFT code", "energy_above_hull_meV_per_atom": 0, "magnetic_order": "none"}, "notes_on_the_results": {"notes": ["VASP then ran HSE06 on five of the defect's structures and on the perfect cell, with the atoms held. Those are the states that were stable in r²SCAN or might become so, and the hybrid hasn't tested any other charge. The valence-band top is the perfect cell's highest level, moved by r²SCAN's step from its k-point to the true top, and the gap of 1.6 eV is HSE06's by our DFT code.", "As the Fermi level rises through the gap, the defect's charge goes from +1 to 0, then −1. (+1/0) lies 1.06 eV above the valence-band top and 0.51 eV below the conduction-band bottom. (0/−1) lies 1.29 eV above the valence-band top and 0.28 eV below the conduction-band bottom.", "Counting from the valence-band top, the study from r²SCAN+rVV10's energies, in the same gap, has (+1/0) at 0.81 eV; (0/−1) at 1.05 eV; (−1/−3) at 1.50 eV.", "At a charge of +1, it has 5 Se at 2.33 to 2.69 Å. At a charge of 0, with one unpaired electron and 73% of the atoms' spin on two Se and one Cu, it has 4 Se at 2.35 to 2.54 Å, and one Se atom has moved 1.0 Å away from it. At a charge of −1, it has 5 Se at 2.38 to 2.66 Å, and 2 Se atoms have moved 0.7 to 0.9 Å off their sites.", "The charge 0 is stable by only 0.11 eV, which is within this method's error, so it may not be stable at all.", "The remaining notes are on the crystal's structure and ground state.", "At its size, the gap in r²SCAN+rVV10 is typically 20 to 40% too narrow, by our tests, and can be under half the real one."]}, "run_times": {"this_property": ["Our DFT code, r²SCAN single point, 2 runs (3 atoms): 6 s (135 k-points) and 7 s (486 k-points) on 4 vCPUs (AMD EPYC).", "Our DFT code, r²SCAN single point with band energies, 6 runs (3 atoms): from 5 s (135 k-points, bands at 32 k-points) to 8 s (135 k-points, bands at 106 k-points) on 4 vCPUs (AMD EPYC), summing to 39 s.", "Our DFT code, HSE06 single point with band energies (3 atoms, 243 k-points, bands at 5 k-points): 43 s on 16 vCPUs (AMD EPYC).", "Our DFT code, r²SCAN DFPT Γ-point phonons, permittivity and Born charges with their ground state (3 atoms, 288 k-points, 12×12×12 k-mesh for the density and further k-points of its own for the field's response): 79 s on 4 vCPUs (AMD EPYC).", "pydefect, finite-size charge corrections, 15 runs: 2 to 3 s each on 4 vCPUs, summing to 36 s.", "Its runs, timed or not, include those on the perfect crystal, and the semilocal search for the defect's structures."]}}